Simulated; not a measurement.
{"formula": "FeRhPt2", "space_group": "P4/mmm", "property": "electric field gradients and quadrupole couplings", "method": {"name": "r²SCAN", "program": "dft", "known_error": "These runs use the DFT code's usual PAW data, as the ground state did."}, "notes": ["The gradients are for atoms at rest. Vzz is the tensor's principal value of largest size.", "Spin–orbit coupling is left out, which can move the gradients at and beside Pt. In our tests it moved some heavy elements' by next to nothing, and Bi's in Bi₂Se₃ by over half.", "We haven't compared a gradient at Pt with measurement, so the known error doesn't cover it.", "The gradients are those of the magnetic state, whose order, uneven filling of the orbitals or slight distortion can give a site a gradient or an asymmetry that the structure's symmetry forbids. Where it makes a site's atoms differ, the largest is given.", "The remaining notes are on the crystal's structure and ground state.", "r²SCAN puts the magnetic metals Cr, Fe and Co too low in energy beside many of their compounds, so one that has been made can seem unstable, most of all where that element is among its competing phases.", "The magnetic orders were compared without spin–orbit coupling, which is strong on Rh, and can change which is lowest.", "r²SCAN can give a metal moments that are too large, or that the real one lacks, and can choose the wrong order."], "caution": "Some of these results are doubtful; see the notes after them.", "values": {"sites": {"Fe": {"Vzz_1e21_V_per_m2": 1.93, "asymmetry": 0.0}, "Rh": {"Vzz_1e21_V_per_m2": -3.47, "asymmetry": 0.0}, "Pt": {"Vzz_1e21_V_per_m2": 3.51, "asymmetry": 0.0, "Vzz_axis": "along c"}}}, "structure": {"cell": {"a": 2.714, "c": 7.777}, "sites": [["Fe", "1a", 0, 0, 0], ["Rh", "1b", 0, 0, 0.5], ["Pt", "2h", 0.5, 0.5, 0.2404]], "relaxed_in": "r²SCAN", "starting_structure": "a calculated one from the Alexandria database"}, "ground_state": {"method": "r²SCAN", "program": "dft", "energy_above_hull_meV_per_atom": 74, "magnetic_order": "ferromagnetic"}, "notes_on_the_results": {"notes": ["By Löwdin's projections in the DFT code, Pt's d orbitals hold 8.98 electrons, and dxy + dx²−y² − (dxz + dyz)/2 − dz² is −0.05, with z along the axis of Vzz. These counts move charge from anions to cations, so they compare only between sites with like neighbours, and to about 0.03 electron. A positive imbalance makes Vzz more positive, but uneven p orbitals, which aren't counted, often outweigh it.", "The gradient at Pt is what is left of large parts that cancel.", "At Fe and Rh, a coarser mesh of k-points may change the gradient by up to a quarter, or by 0.04 × 10²¹ V/m² where it is small.", "The remaining notes are on the crystal's structure and ground state.", "The crystal lies 74 meV per atom above another structure of this formula, one from OQMD in space group P4/mmm too but with its atoms arranged differently."]}, "run_times": {"this_property": ["r²SCAN single point with electric field gradients (4 atoms, 16,820 k-points, spin-polarised): 2.5 min on 16 vCPUs (Intel Xeon).", "r²SCAN single point with electric field gradients on a coarser k-mesh as a check (4 atoms, 6,776 k-points, spin-polarised): 72 s on 4 vCPUs (Intel Xeon).", "r²SCAN single point (4 atoms, 4,624 k-points, spin-polarised): 2.1 min on 4 vCPUs (Intel Xeon).", "Together these used 53 vCPU-minutes."]}}